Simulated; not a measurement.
{"formula": "Y4Ga2Ge5", "space_group": "P2/m", "property": "optical response and colour of a metal", "method": {"name": "r²SCAN", "program": "dft", "known_error": "In our tests on 21 metals, its reflectance near 633 nm missed the measured one by 4 percentage points in the median, but by 19 to 28 in copper, TiN and AuAl₂, and in an earlier test by 38 in VN."}, "notes": ["The spectrum is that of independent particles, without local fields or spin–orbit coupling. The free electrons' damping isn't calculated, but taken as 0.1 eV. The transitions between bands are smeared by 0.1 eV, and their lifetimes, which would smooth peaks and dips, are left out.", "A reflectance is a flat surface's at normal incidence, and the colour is that of its mirror reflection in daylight. They and ε are means over polarisations. The film is free-standing and has that mean ε, and the sunlight is AM1.5G. The sphere is far smaller than the wavelength, and a value for a range is a mean over photon energy.", "The lowest plasmon is taken as the first energy at which ε₁ rises through zero with an ε₂ under 2, or under 5 if that zero is sharp. The strongest peak of energy loss can lie far higher. Over 8 eV ε₁ often grazes zero, so the plasmon can be many eV wide, and another zero could have counted. Its energy hasn't been tested against measurement."], "structure": {"cell": {"a": 6.913, "b": 4.177, "c": 8.085, "beta": 90.3}, "sites": [["Y", "2m", 0.2505, 0, 0.3793], ["Y", "2m", 0.2629, 0, 0.8706], ["Ga", "2n", 0.4108, 0.5, 0.6278], ["Ge", "1b", 0, 0.5, 0], ["Ge", "2n", 0.0544, 0.5, 0.6555], ["Ge", "2n", 0.3833, 0.5, 0.1207]], "relaxed_in": "r²SCAN", "starting_structure": "a calculated one from the Alexandria database"}, "values": {"unscreened_plasma_energy_of_free_electrons_eV": 3.87, "least_unscreened_plasma_energy_over_polarisations_eV": 3.2, "polarisation_of_plasmon_and_onset": "in the direction in which the crystal conducts best", "lowest_plasmon_eV": 14.96, "interband_onset_eV": null, "reflectance_percent": {"450 nm": 51, "550 nm": 55, "633 nm": 59, "650 nm": 59}, "permittivity_at_633_nm": {"ε1": -1.7, "ε2": 26}, "interband_ε2": {"0.5 eV": 33, "0.75 eV": 24, "1 eV": 22, "1.25 eV": 26, "1.5 eV": 30, "2 eV": 25, "3 eV": 16, "5 eV": 8.4}, "plasmonic_quality_−ε1/ε2_at_633_nm": 0.06, "colour_CIELAB": {"L*": 79, "a*": 1, "b*": 4, "C*": 4}, "sunlight_absorbed_by_an_opaque_piece_percent": 44, "daylight_through_a_10_nm_film_percent": 21, "width_of_hyperbolic_range_eV": 0.0, "absorption_of_a_small_sphere_in_water_um2_per_um3": {"400 to 700 nm": 14, "700 to 1350 nm": 4.2}, "mean_interband_ε2_from_800_to_2500_nm": 26}, "ground_state": {"method": "r²SCAN", "program": "dft", "energy_above_hull_meV_per_atom": 0, "magnetic_order": "none"}, "notes_on_the_results": {"notes": ["The free electrons' plasma energy is 3.87 eV (4.8 nearly perpendicular to the ab plane, 3.4 at 3° from a and 3.2 along b). The plasmon is given for light polarised in the direction in which the crystal conducts best. That polarisation's ε₁ first rises through zero at 0.99 eV, but with an ε₂ of 30 that is too damped to count as a plasmon. The lowest zero that is sharp, or has little loss, is the plasmon at 14.96 eV.", "Up to 8 eV, the mean ε₂ of the transitions between bands has a local peak of 31 at 1.7 eV. For light polarised in the direction in which the crystal conducts best, the ε₂ of the transitions between bands is already over 1 at 0.3 eV, the lowest energy that is looked at, so no onset is given. A clear window, in which it stays under 1 just above the plasmon, is looked for only where the plasmon lies under 5 eV.", "At 633 nm, depending on the polarisation, the reflectance runs from 55 to 62%, a contrast of 7 points.", "The absorption of a small sphere of it in water has no strong, clear peak between 0.5 and 5 eV, but rises to 62 μm² per μm³ by 5 eV. The sphere's plasmon needs ε₁ near −3.5 and a small ε₂.", "From 2.38 eV to 4.55 eV, ε₁ is negative for one polarisation and positive for another, and that is the widest of several such stretches. But to count as hyperbolic it has to be larger in size than ε₂ in both, and no such range is 0.05 eV wide. Within that stretch it comes nearest at 3.64 eV, where ε is −5.2 + 14i at 43° from a and 3.0 + 10i along b."]}, "run_times": {"this_property": ["r²SCAN single point with independent-particle optics (11 atoms, 270 k-points, 135-point k-mesh for the optics, 158 bands, k·p interpolation between the k-points): 51 s on 16 vCPUs (AMD EPYC)."]}}